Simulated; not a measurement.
{"formula": "Pd6PtCu5", "space_group": "Cmmm", "property": "Bader charges", "method": {"name": "r²SCAN, with Bader's analysis of the density", "program": "our DFT code", "known_error": "In our tests on over 100 crystals, our DFT code's and VASP's mean charges of an element differed by 0.01 e in the median, and by about 0.3 e at most, in perchlorates, where our DFT code's match a calculation with all the electrons."}, "notes": ["Sites are numbered by element in the order of the structure's list, and are given only where an element's atoms differ by 0.05 e or more.", "A Bader charge is not an oxidation state: in a salt it's usually smaller, and in an alloy it also counts how the atoms share the space.", "Our own script averages the atoms' charges, and gives any maximum of the density on a bond between two like atoms of a non-metal or metalloid to those atoms.", "Electrons between the atoms, as in an electride, count as an atom's unless the density has a maximum there.", "The values leave out spin–orbit coupling."], "values": {"mean_charges_e": {"Pd": -0.17, "Pt": -0.33, "Cu": 0.28}, "charges_of_unlike_sites_e": {"Cu1": 0.25, "Cu2": 0.31, "Cu3": 0.25}, "mean_basin_volumes_Å3": {"Pd": 15.2, "Pt": 17.0, "Cu": 11.0}}, "structure": {"cell": {"a": 3.851, "b": 11.628, "c": 7.295}, "sites": [["Pd", "4k", 0, 0, 0.2598], ["Pd", "8n", 0, 0.3316, 0.2562], ["Pt", "2b", 0.5, 0, 0], ["Cu", "2c", 0.5, 0, 0.5], ["Cu", "4i", 0, 0.1665, 0], ["Cu", "4j", 0, 0.1671, 0.5]], "relaxed_in": "r²SCAN", "starting_structure": "a calculated one from the Alexandria database"}, "ground_state": {"method": "r²SCAN", "program": "our DFT code", "energy_above_hull_meV_per_atom": 22, "magnetic_order": "none"}, "run_times": {"this_property": ["Our DFT code, r²SCAN single point with Bader charges (12 atoms, 540 k-points): 2.1 min on 4 vCPUs (Intel Xeon)."]}}